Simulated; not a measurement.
{"material": "amorphous SiO₂/largely crystalline HfO₂ with an oxide layer of 75% Lu and 25% Zr", "family": "dipole layers between amorphous silica and largely crystalline hafnia", "design": {"dopant": "Lu", "codopant": "Zr", "share": 25}, "added_cations_1e14_per_cm2": {"Lu": 5.44, "Zr": 1.81}, "method": "Learned potentials made this structure. NEP89 quenched the two films, and PET-MAD relaxed them, and then, with every mass set to 25 u, melted the middle of the stack at 5000 K, held it at 3200 K for 4.5 ps, cooled it to 1400 K in 9 ps and then to 100 K, and relaxed it. r²SCAN at 500 eV (PAW, Γ point, dipole correction) then relaxed it for up to 12 steps, towards 0.12 eV/Å. Atoms tagged 0 stayed where the potentials put them, and those tagged 2 moved as one body. The undoped stacks' and crystalline oxides' values were calculated beforehand in the DFT code, with the same PAW files. A threshold shift is the vacuum step of a blank, which is the same stack with a layer of HfO₂, less this stack's.", "check_against_measurements": "This method missed its check: for six elements, differences between mean shifts were 0.32 V off, where 0.25 was allowed and predicting no change gives 0.44. That supports a large change's direction, and not its size. The other quantities are unchecked. No measured shift was compared for Lu. No measured shift was compared for Zr.", "limits": "There is no silicon channel, gate metal or fixed charge, and the layer was put at the interface by hand. The potentials have no explicit long-range electrostatics. PET-MAD's energies favour large dipoles more than r²SCAN's do, so it probably exaggerates differences between layers. The slab's free faces can set its gap. The melt's height is fixed by an assumed volume for each oxide, which the added thickness mostly repeats.", "note": "This is one small glass. Its step scatters from glass to glass by 0.6 to 1.2 V, depending on the layer, so only the mean of many is a prediction. A state's shares are as the DFT code divides it among the atoms, and another division would give other shares.", "zero_of_the_shifts": "The blank only adds HfO₂ to HfO₂, which should shift nothing, yet its vacuum step lies 0.26 ± 0.05 V from that of the stack with no layer, for an unknown cause. So the zero of these shifts is unsure by about that much, and those from the blank were mostly more negative than the measured ones. This layer's mean shift is negative from the blank and positive from the stack with no layer, so the calculation doesn't show which way it moves a threshold.", "threshold_shift_of_all_cells_V": {"mean": -0.255, "standard_error": 0.071, "cells": 127, "mean_from_the_stack_with_no_layer": 0.009}, "r2SCAN": {"vacuum_step_hafnia_less_silica_eV": -0.53, "slab_gap_eV": 2.876, "highest_filled_state_shares": {"O": 0.93, "Si": 0.01, "Hf": 0.01, "Lu": 0.04, "Zr": 0.01}, "lowest_empty_state_shares": {"O": 0.54, "Si": 0.45, "Hf": 0.0, "Lu": 0.01, "Zr": 0.0}, "threshold_shift_V": -1.087, "largest_force_left_eV_per_angstrom": 0.909, "dopants": {"Lu": {"effective_coordination_number": 4.73, "oxygen_bond_angstrom": 2.184, "share_of_its_oxygens_on_Si": 0.57, "share_of_its_oxygens_on_Hf": 0.43}, "Zr": {"effective_coordination_number": 5.24, "oxygen_bond_angstrom": 2.098, "share_of_its_oxygens_on_Si": 0.27, "share_of_its_oxygens_on_Hf": 0.73}}, "Si_O_Si_bridges": 40, "oxygens_on_one_Si": 15, "O_O_bonds": 0}, "structure_from_the_learned_potentials": {"cell_angstrom": [10.5, 10.5, 29.0], "elements": "O O O O Si O Si O O O O O Si O O Si Si Si O Si Si O O O Si O Si O O Si O O O Si O O O O O Si Si O O Si O O O O O Si Si O O O O O O Si Si O Si O O O Si Si O O Si O O Si O O Hf Hf O O O O O O O O O Hf Hf O Hf O Hf Hf Hf Hf O O Hf O Hf O O O O O O O O Hf Hf O Hf Hf Hf O O O Hf O O O O O O Hf O Hf O O O O O O Hf Hf O O O Hf O O O O Hf Hf Lu O Lu O O O O Lu O Lu O Lu O Zr O O Zr O O Lu O", "tags": "101100001101111010111001000011101101111100010001011101000000111001010010112112121122211212111222212212111212222211222221211211111212212111122212111111111111111111111", "positions_angstrom": [[4.73, 7.663, 10.415], [8.443, 6.073, 7.828], [5.582, 8.025, 15.444], [6.333, 10.464, 12.239], [9.724, 2.888, 8.309], [2.887, 0.908, 8.014], [4.263, 3.494, 6.981], [10.034, 6.24, 5.818], [1.267, 9.564, 9.69], [2.91, 8.86, 16.493], [4.219, 4.968, 6.315], [10.143, 6.615, 10.057], [3.876, 3.573, 10.202], [8.695, 8.674, 16.278], [0.948, 5.034, 11.9], [7.697, 0.242, 5.839], [9.332, 8.198, 13.067], [8.454, 5.959, 6.195], [8.826, 0.477, 11.458], [1.25, 3.438, 12.081], [4.593, 7.628, 14.208], [3.634, 6.554, 8.176], [2.22, 6.694, 6.012], [9.753, 9.55, 13.824], [1.938, 1.7, 6.927], [7.77, 4.581, 5.604], [6.352, 8.117, 6.098], [4.83, 7.526, 5.954], [7.8, 5.528, 10.242], [7.564, 9.968, 11.391], [7.72, 2.843, 11.673], [3.028, 2.708, 6.226], [8.952, 8.836, 9.035], [9.052, 5.645, 9.287], [8.655, 2.882, 7.122], [9.096, 1.983, 9.475], [5.027, 2.149, 15.874], [5.534, 7.803, 12.911], [10.418, 2.613, 11.612], [9.003, 2.042, 11.096], [7.491, 9.409, 8.482], [9.236, 10.458, 5.395], [0.541, 7.594, 7.913], [2.505, 0.054, 9.358], [6.641, 9.567, 5.366], [3.904, 3.24, 8.574], [10.012, 4.357, 8.944], [6.854, 9.798, 9.898], [6.643, 8.289, 7.681], [3.621, 6.657, 9.83], [6.231, 3.339, 12.119], [4.066, 5.175, 10.343], [7.672, 0.173, 7.473], [0.186, 7.514, 12.39], [0.144, 10.117, 7.68], [0.609, 8.67, 5.512], [5.844, 3.1, 6.81], [0.024, 8.908, 8.761], [0.727, 7.261, 6.312], [7.322, 1.73, 5.287], [0.752, 6.503, 11.244], [5.158, 2.91, 10.948], [2.16, 6.967, 10.527], [1.306, 0.767, 5.755], [0.179, 10.134, 6.05], [5.56, 1.344, 14.544], [0.671, 2.4, 7.728], [3.984, 6.151, 14.452], [3.73, 6.478, 6.579], [7.495, 7.1, 5.553], [3.515, 0.136, 10.509], [7.357, 3.101, 6.193], [0.095, 3.642, 17.958], [7.974, 0.226, 17.822], [7.511, 7.025, 23.285], [1.198, 3.636, 19.64], [10.308, 5.25, 20.027], [8.659, 1.775, 23.713], [2.847, 3.174, 18.701], [8.985, 3.526, 21.9], [5.185, 1.759, 19.911], [10.357, 8.73, 20.052], [3.409, 5.272, 23.71], [1.011, 3.522, 21.707], [0.972, 8.774, 23.666], [1.19, 10.367, 19.599], [9.227, 1.805, 18.232], [8.66, 8.773, 23.713], [6.573, 3.465, 19.571], [6.26, 3.527, 21.7], [3.842, 8.856, 18.277], [4.081, 1.831, 17.758], [1.198, 6.983, 19.549], [7.512, 3.525, 23.286], [3.415, 8.779, 23.709], [6.219, 8.776, 23.654], [4.851, 8.777, 22.18], [3.312, 8.605, 13.815], [10.103, 8.776, 22.191], [3.414, 1.776, 23.709], [7.603, 8.783, 19.593], [3.73, 3.525, 21.892], [7.777, 1.749, 19.803], [6.851, 5.287, 15.694], [5.138, 8.842, 20.037], [3.735, 7.026, 21.9], [7.748, 6.856, 17.829], [4.85, 1.777, 22.18], [7.514, 0.024, 23.286], [0.97, 1.777, 23.668], [10.102, 1.776, 22.192], [2.264, 3.524, 23.29], [6.499, 0.097, 19.471], [10.448, 10.384, 18.039], [8.984, 7.028, 21.895], [6.214, 5.276, 23.657], [2.264, 7.025, 23.291], [6.261, 7.024, 21.698], [1.013, 7.028, 21.706], [5.157, 5.25, 20.08], [3.734, 0.028, 21.893], [2.37, 8.649, 19.672], [4.949, 7.028, 18.187], [2.269, 0.025, 23.292], [4.315, 0.467, 13.948], [6.42, 7.033, 19.555], [3.489, 4.723, 16.502], [0.13, 1.774, 19.926], [5.17, 10.466, 17.896], [0.967, 5.28, 23.658], [10.265, 7.007, 18.092], [8.657, 5.278, 23.71], [4.848, 5.275, 22.182], [3.821, 5.156, 18.486], [6.218, 1.778, 23.653], [6.918, 0.6, 14.825], [2.356, 5.304, 19.967], [9.039, 5.269, 18.382], [5.28, 3.601, 18.048], [8.987, 0.025, 21.9], [1.013, 0.024, 21.711], [6.262, 0.024, 21.7], [9.086, 8.772, 18.233], [10.098, 5.278, 22.186], [4.504, 9.556, 12.106], [1.483, 2.994, 13.626], [2.305, 6.368, 15.869], [7.65, 5.305, 19.821], [2.825, 0.405, 18.66], [2.431, 1.693, 16.239], [8.188, 8.489, 11.815], [8.762, 0.093, 15.41], [5.763, 2.672, 13.556], [5.144, 4.348, 15.153], [2.487, 3.115, 10.983], [6.486, 6.617, 11.438], [8.059, 3.506, 18.034], [0.975, 3.067, 15.682], [2.45, 6.699, 17.94], [8.462, 7.153, 13.951], [7.367, 7.152, 15.68], [6.105, 4.883, 12.524], [0.788, 4.988, 15.621], [2.673, 10.305, 15.093], [9.832, 1.872, 16.096]]}, "structure_after_r2SCAN": {"cell_angstrom": [10.5, 10.5, 29.0], "elements": "O O O O Si O Si O O O O O Si O O Si Si Si O Si Si O O O Si O Si O O Si O O O Si O O O O O Si Si O O Si O O O O O Si Si O O O O O O Si Si O Si O O O Si Si O O Si O O Si O O Hf Hf O O O O O O O O O Hf Hf O Hf O Hf Hf Hf Hf O O Hf O Hf O O O O O O O O Hf Hf O Hf Hf Hf O O O Hf O O O O O O Hf O Hf O O O O O O Hf Hf O O O Hf O O O O Hf Hf Lu O Lu O O O O Lu O Lu O Lu O Zr O O Zr O O Lu O", "tags": "101100001101111010111001000011101101111100010001011101000000111001010010112112121122211212111222212212111212222211222221211211111212212111122212111111111111111111111", "positions_angstrom": [[4.771, 7.575, 10.486], [8.443, 6.073, 7.828], [5.401, 7.905, 15.566], [6.286, 10.306, 12.187], [9.724, 2.888, 8.309], [2.887, 0.908, 8.014], [4.263, 3.494, 6.981], [10.034, 6.24, 5.818], [1.237, 9.564, 9.708], [2.9, 8.586, 16.327], [4.219, 4.968, 6.315], [10.155, 6.608, 10.003], [3.962, 3.512, 10.174], [8.848, 8.324, 15.932], [0.995, 4.864, 11.678], [7.697, 0.242, 5.839], [9.31, 7.983, 12.952], [8.454, 5.959, 6.195], [8.815, 0.427, 11.472], [1.39, 3.316, 12.018], [4.472, 7.481, 14.264], [3.634, 6.554, 8.176], [2.22, 6.694, 6.012], [9.888, 9.277, 13.697], [1.938, 1.7, 6.927], [7.77, 4.581, 5.604], [6.352, 8.117, 6.098], [4.83, 7.526, 5.954], [7.808, 5.513, 10.262], [7.56, 9.911, 11.359], [7.877, 2.865, 11.633], [3.028, 2.708, 6.226], [8.949, 8.821, 9.006], [9.042, 5.634, 9.285], [8.655, 2.882, 7.122], [9.186, 1.93, 9.474], [5.246, 1.904, 15.576], [5.553, 7.641, 13.062], [10.575, 2.404, 11.646], [9.114, 1.965, 11.094], [7.491, 9.409, 8.482], [9.236, 10.458, 5.395], [0.541, 7.594, 7.913], [2.496, 0.034, 9.349], [6.641, 9.567, 5.366], [3.904, 3.24, 8.574], [10.012, 4.357, 8.944], [6.857, 9.835, 9.869], [6.643, 8.289, 7.681], [3.666, 6.6, 9.837], [6.315, 3.17, 11.981], [4.07, 5.114, 10.357], [7.672, 0.173, 7.473], [0.178, 7.255, 12.377], [0.144, 10.117, 7.68], [0.609, 8.67, 5.512], [5.844, 3.1, 6.81], [0.024, 8.908, 8.761], [0.727, 7.261, 6.312], [7.322, 1.73, 5.287], [0.787, 6.378, 11.158], [5.331, 2.842, 10.721], [2.186, 6.919, 10.489], [1.306, 0.767, 5.755], [0.179, 10.134, 6.05], [5.66, 0.995, 14.285], [0.671, 2.4, 7.728], [3.888, 5.985, 14.454], [3.73, 6.478, 6.579], [7.495, 7.1, 5.553], [3.547, 0.008, 10.461], [7.357, 3.101, 6.193], [0.702, 3.039, 17.656], [8.482, -0.162, 17.459], [8.115, 6.55, 22.882], [1.81, 3.181, 19.315], [10.902, 4.818, 19.551], [9.263, 1.301, 23.31], [3.504, 2.691, 18.542], [9.589, 3.052, 21.497], [5.772, 1.304, 19.482], [10.927, 8.248, 19.656], [4.012, 4.797, 23.308], [1.615, 3.048, 21.304], [1.576, 8.3, 23.263], [1.757, 9.879, 19.206], [9.796, 1.347, 17.959], [9.264, 8.299, 23.31], [7.148, 3.057, 19.124], [6.863, 3.053, 21.298], [4.375, 8.322, 17.768], [4.581, 1.366, 17.44], [1.806, 6.58, 19.192], [8.115, 3.051, 22.884], [4.018, 8.304, 23.307], [6.822, 8.302, 23.252], [5.454, 8.303, 21.777], [3.213, 8.377, 13.66], [10.706, 8.301, 21.788], [4.017, 1.301, 23.306], [8.188, 8.302, 19.138], [4.334, 3.051, 21.489], [8.344, 1.326, 19.436], [6.663, 5.124, 15.331], [5.705, 8.365, 19.592], [4.339, 6.551, 21.497], [8.365, 6.344, 17.368], [5.454, 1.303, 21.777], [8.118, -0.451, 22.884], [1.573, 1.302, 23.265], [10.706, 1.302, 21.789], [2.868, 3.049, 22.887], [7.019, -0.378, 19.056], [10.977, 9.916, 17.636], [9.587, 6.554, 21.492], [6.818, 4.802, 23.254], [2.868, 6.551, 22.888], [6.865, 6.549, 21.296], [1.617, 6.554, 21.303], [5.719, 4.787, 19.682], [4.338, -0.446, 21.49], [2.982, 8.217, 19.336], [5.671, 6.507, 17.734], [2.872, -0.45, 22.889], [4.317, 0.142, 13.896], [7.046, 6.53, 19.163], [3.23, 4.102, 16.183], [0.722, 1.282, 19.583], [5.704, 9.999, 17.482], [1.57, 4.805, 23.256], [10.982, 6.666, 17.594], [9.26, 4.804, 23.307], [5.451, 4.8, 21.779], [4.372, 4.686, 18.091], [6.822, 1.304, 23.251], [7.056, 0.317, 14.59], [2.935, 4.876, 19.542], [9.703, 4.792, 17.819], [5.801, 3.232, 17.624], [9.59, -0.449, 21.498], [1.616, -0.45, 21.308], [6.865, -0.45, 21.297], [9.642, 8.3, 17.765], [10.702, 4.804, 21.783], [4.468, 9.309, 12.041], [1.786, 3.032, 13.556], [2.161, 6.069, 15.833], [8.261, 4.836, 19.341], [3.391, -0.075, 18.316], [2.754, 1.34, 16.105], [8.245, 8.446, 11.697], [8.91, -0.124, 15.238], [5.783, 2.303, 13.256], [5.048, 4.043, 14.729], [2.622, 2.956, 10.945], [6.552, 6.461, 11.661], [8.653, 3.05, 17.593], [1.403, 2.874, 15.655], [3.228, 6.421, 17.643], [8.271, 6.924, 13.662], [7.28, 6.916, 15.556], [6.002, 4.648, 12.573], [0.463, 4.732, 15.73], [2.483, 10.029, 14.972], [10.369, 1.445, 15.768]]}, "run_times": ["melt and quench of 2 cells with the learned potential PET-MAD, 64 runs (165 atoms): 2,137 to 4,841 s each on 4 vCPUs (AMD EPYC, Intel Xeon).", "r²SCAN relaxation, 127 runs (165 atoms): 140 to 736 s each on 16 vCPUs (AMD EPYC, Intel Xeon).", "HSE06 single point, 4 runs (165 atoms): 404 to 910 s each on 16 vCPUs (AMD EPYC, Intel Xeon)."]}